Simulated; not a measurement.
{"formula": "Cr2Co21B6", "space_group": "Fm-3m", "property": "electric field gradients and quadrupole couplings", "method": {"name": "r²SCAN", "program": "dft", "known_error": "In our tests on 74 crystals, none a known magnet or with a U, 83 quadrupole couplings lay typically 10% from the measured ones, but small ones can be far off, and in four salts with nearly degenerate d orbitals Fe's Mössbauer splittings were mostly 1.6 to 3 times too large."}, "notes": ["The gradients are for atoms at rest. Vzz is the tensor's principal value of largest size. A coupling is the size of eQVzz/h, for the isotope's tabulated quadrupole moment Q (Stone, IAEA, INDC(NDS)-0833, 2021). A site's number counts its element's sites in the structure's order.", "The gradients are those of the magnetic state, whose order, uneven filling of the orbitals or slight distortion can give a site a gradient or an asymmetry that the structure's symmetry forbids. Where it makes a site's atoms differ, the largest is given. An NQR line leaves out the hyperfine field of that order, which would split it.", "The remaining notes are on the crystal's structure and ground state.", "r²SCAN puts the magnetic metals Cr, Fe and Co too low in energy beside many of their compounds, so one that has been made can seem unstable, most of all where that element is among its competing phases.", "r²SCAN can give a metal moments that are too large, or that the real one lacks, and can choose the wrong order."], "caution": "Some of these results are doubtful; see the notes after them.", "structure": {"cell": {"a": 10.391}, "sites": [["Cr", "8c", 0.25, 0.25, 0.25], ["Co", "4a", 0, 0, 0], ["Co", "32f", 0.3811, 0.3811, 0.3811], ["Co", "48h", 0, 0.1705, 0.1705], ["B", "24e", 0.2758, 0, 0]], "relaxed_in": "r²SCAN", "starting_structure": "a calculated one from the Materials Project"}, "values": {"sites": {"Cr": {"Vzz_1e21_V_per_m2": 0.0}, "Co1": {"Vzz_1e21_V_per_m2": 0.0}, "Co2": {"Vzz_1e21_V_per_m2": 4.21, "asymmetry": 0.0, "isotope": "59Co", "quadrupole_coupling_size_MHz": 42.8, "highest_NQR_line_MHz": 9.17}, "Co3": {"Vzz_1e21_V_per_m2": -4.83, "asymmetry": 0.64, "isotope": "59Co", "quadrupole_coupling_size_MHz": 49.1, "highest_NQR_line_MHz": 10.1}, "B": {"Vzz_1e21_V_per_m2": 0.4, "asymmetry": 0.0, "Vzz_axis": "along ⟨100⟩", "isotope": "11B", "quadrupole_coupling_size_MHz": 0.397, "highest_NQR_line_MHz": 0.199}}}, "ground_state": {"method": "r²SCAN", "program": "dft", "energy_above_hull_meV_per_atom": 60, "magnetic_order": "ferrimagnetic"}, "notes_on_the_results": {"notes": ["Among the atoms of B, Vzz lies along 3 different directions.", "By Löwdin's projections, B's p orbital along the axis of Vzz holds 0.97 electrons, and the two across it 1.02 each on average. These counts move charge from anions to cations, so they compare only between sites with like neighbours, and to about 0.03 electron. In our tests an imbalance of under 0.2 electron followed the gradient poorly.", "At Co2 and Co3, a coarser mesh of k-points may change the gradient by up to a quarter, or by 0.04 × 10²¹ V/m² where it is small."]}, "run_times": {"this_property": ["r²SCAN single point with electric field gradients, 2 runs (29 atoms, spin-polarised): 52 s (6×6×6 k-mesh) and 68 s (7×7×7 k-mesh) on 16 vCPUs (AMD EPYC).", "r²SCAN single point (29 atoms, 7×7×7 k-mesh, spin-polarised): 82 s on 16 vCPUs (AMD EPYC).", "Together these used 54 vCPU-minutes."]}}